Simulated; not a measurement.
{"formula": "KLiBr2", "space_group": "Cmcm", "property": "refractive index and optical absorption", "method": {"name": "r²SCAN+rVV10 by independent particles, moved to HSE06's gap, without excitons, local fields, phonons or spin–orbit coupling", "program": "our DFT code", "known_error": "In our tests on 54 crystals with direct gaps over 1.2 eV, it missed the refractive index measured below the gap by 3% on average, while Abbe numbers were about a quarter too high, and absorption near the edge was often only half the measured."}, "notes": ["The onsets rest on HSE06's gap, which is too narrow in such halides, and leave out excitons, which lower a real edge and so take back part of that error. In our tests on five, that gap lay from 1.5 eV under the measured edge of absorption to 0.3 above it.", "The remaining notes are on the crystal's structure and ground state.", "The gap of a halide in r²SCAN+rVV10 is typically 25 to 35% too narrow, by our tests."], "caution": "Some of these results are doubtful; see the notes after them.", "values": {"refractive_index_at_long_wavelengths": 1.66, "electronic_permittivity": 2.76, "refractive_index_at_589_nm": 1.69, "refractive_index_at_589_nm_by_polarisation": {"along a": 1.69, "along b": 1.69, "along c": 1.68}, "birefringence_at_long_wavelengths": 0.008, "birefringence_at_589_nm": 0.007, "abbe_number": 39, "onset_of_direct_absorption_at_1_per_μm_eV": 5.74, "onset_above_band_gap_eV": 0.1, "onset_of_direct_absorption_at_10_per_μm_eV": 6.65, "direct_absorption_at_589_nm_per_μm": 0, "efficiency_of_an_ideal_solar_cell_0.5_μm_thick_by_direct_absorption_percent": 0.0}, "structure": {"cell": {"a": 4.252, "b": 14.448, "c": 7.454}, "sites": [["K", "4c", 0, 0.3798, 0.25], ["Li", "4c", 0, 0.1151, 0.25], ["Br", "4a", 0, 0, 0], ["Br", "4c", 0, 0.7074, 0.25]], "relaxed_in": "r²SCAN+rVV10", "starting_structure": "a calculated one, made by putting other elements into a structure from the Materials Project or the Crystallography Open Database and relaxing it with the learned potential PET-OMat"}, "ground_state": {"method": "r²SCAN+rVV10", "program": "our DFT code", "energy_above_hull_meV_per_atom": 9, "magnetic_order": "none"}, "notes_on_the_results": {"notes": ["Every transition is moved up by 0.57 eV, which makes the least direct gap 5.64 eV, as in HSE06. That is also its band gap.", "The transition across r²SCAN+rVV10's least direct gap, at Γ, is allowed: its Kane energy 2|p|²/m is 2.43 eV, as a mean over polarisations (0.00 along a, 0.00 along b and 7.3 along c).", "Some polarisation reaches 1 per μm at 5.65 eV, and at 6.00 eV all of them do, a spread of 0.34 eV. By axis, it is first reached at 5.97 eV along a, 6.00 eV along b and 5.65 eV along c.", "Up to 13 eV, the mean ε₂, smoothed by 0.1 eV, has a peak of 4.6 at 8.8 eV.", "Spin–orbit coupling, which is left out, narrows the band gap by 0.09 eV, and may move the onsets by as much.", "The remaining notes are on the crystal's structure and ground state.", "An estimate puts this formula's other structure higher. It rests on a stored DFT result in VASP's r²SCAN+rVV10, shifted by a fit to the scale of our DFT code's r²SCAN+rVV10. Only the shift depends on a structure that a learned potential relaxed."]}, "run_times": {"this_property": ["Our DFT code, HSE06 single point with band energies (8 atoms, 36 k-points, bands at 3 k-points): 11 s on 16 vCPUs (AMD EPYC).", "Our DFT code, r²SCAN+rVV10 single point with independent-particle optics (8 atoms, 80 k-points, 67 bands, k·p interpolation between the k-points): 55 s on 4 vCPUs (Intel Xeon).", "Our DFT code, r²SCAN+rVV10 single point with independent-particle optics (8 atoms, 80 k-points, 1 k-point for the optics, 23 empty bands): 30 s on 4 vCPUs (Intel Xeon).", "Together these used 8.6 vCPU-minutes."]}}